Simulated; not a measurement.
{"formula": "MoSBr", "space_group": "F-43m", "property": "lattice thermal conductivity", "of": {"temperature_K": 600}, "method": {"name": "the phonons' Boltzmann equation with three-phonon, four-phonon and isotope scattering, and wave-like tunnelling between branches, on forces from r²SCAN", "program": "The DFT code, phono3py 4.13 and FourPhonon 1.3, with our own scripts for the force constants", "known_error": "In our test of r²SCAN near 300 K on 44 crystals that are bonded in three dimensions, it lay typically 13% above single crystals' measured values and 50% above polycrystals', and one in ten was off by a factor of 2."}, "notes": ["The crystal is taken as perfectly ordered, and any mixing of its elements on one kind of site, as in a solid solution, would usually lower the conductivity, and greatly if their masses differ widely.", "The conductivity is a mean over directions, for the perfect lattice as it is at 0 K, whether or not that survives to this temperature.", "The force constants were fitted to the forces in 62 randomly displaced supercells, with Born charges found by perturbation theory with r²SCAN.", "The strongest bonds set the cubic forces' share, which says little of a loosely held atom.", "The carriers' medians are weighted by the heat that each mode carries, and that of the free path needn't be the product of the other two. These medians follow whichever modes still carry the heat, so more scattering can raise them.", "Branches are counted from the lowest at each wavevector.", "The phonons' mesh has 729 wavevectors, and a listed mode's share of the heat is that of all its equivalent wavevectors together. The modes nearest Γ also stand for the longer waves that the mesh misses, so their shares, and those of the lowest frequencies, depend on the mesh.", "Tunnelling between branches is in the conductivity, and is left out of the shares of the heat and of the medians.", "Wavevectors q are in the reciprocal axes of the conventional cell."], "values": {"conductivity_W_per_m_K": 2.6, "isotopically_pure_conductivity_W_per_m_K": 2.7, "conductivity_in_100_nm_grains_W_per_m_K": 2.0, "frequency_below_which_heat_is_carried_in_100_nm_grains_cm-1": {"50%": 58, "90%": 98}, "percent_of_heat_by_the_lowest_three_branches_in_100_nm_grains": 87, "lattice_thermal_diffusivity_mm2_per_s": 1.4, "isochoric_heat_capacity_MJ_per_m3_K": 1.91, "heat_carriers": {"median_free_path_nm": 26, "median_speed_km_per_s": 2.4, "median_lifetime_ps": 9.8, "percent_of_heat_capacity_that_carries_half_the_heat": 1.5}, "frequency_below_which_heat_is_carried_cm-1": {"50%": 52, "90%": 88}, "percent_of_heat_by_frequency_cm-1": {"0 to 20": 6, "20 to 40": 20, "40 to 60": 37, "60 to 80": 22, "80 to 100": 8, "100 to 120": 3, "over 120": 5}, "percent_of_heat_by_branch": {"1": 29, "2": 35, "3": 27, "4": 2, "5": 1, "6": 2, "7 to 36": 5}, "modes_that_carry_the_most_heat": [{"branch": 3, "at": "q = (1/3, 1/9, 1/9)", "equivalent_wavevectors": 24, "frequency_cm-1": 52, "speed_km_per_s": 3.9, "lifetime_ps": 12, "percent_of_heat": 5.1}, {"branch": 3, "at": "q = (1/9, 1/9, 1/9)", "equivalent_wavevectors": 8, "frequency_cm-1": 29, "speed_km_per_s": 4.5, "lifetime_ps": 15, "percent_of_heat": 3.9}, {"branch": 3, "at": "q = (2/9, 2/9, 0)", "equivalent_wavevectors": 12, "frequency_cm-1": 45, "speed_km_per_s": 4.0, "lifetime_ps": 13, "percent_of_heat": 3.2}, {"branch": 2, "at": "q = (1/9, 1/9, 1/9)", "equivalent_wavevectors": 8, "frequency_cm-1": 16, "speed_km_per_s": 2.4, "lifetime_ps": 38, "percent_of_heat": 2.9}, {"branch": 1, "at": "q = (1/9, 1/9, 1/9)", "equivalent_wavevectors": 8, "frequency_cm-1": 16, "speed_km_per_s": 2.4, "lifetime_ps": 38, "percent_of_heat": 2.9}, {"branch": 2, "at": "q = (1/3, 1/9, 1/9)", "equivalent_wavevectors": 24, "frequency_cm-1": 33, "speed_km_per_s": 2.6, "lifetime_ps": 15, "percent_of_heat": 2.6}, {"branch": 2, "at": "q = (4/9, 2/9, 0)", "equivalent_wavevectors": 24, "frequency_cm-1": 46, "speed_km_per_s": 2.6, "lifetime_ps": 14, "percent_of_heat": 2.5}, {"branch": 3, "at": "q = (2/9, 0, 0)", "equivalent_wavevectors": 6, "frequency_cm-1": 30, "speed_km_per_s": 4.0, "lifetime_ps": 16, "percent_of_heat": 2.3}], "heat_capacity_weighted_anharmonic_linewidth_percent_of_frequency": 1.5, "cubic_forces_at_classical_thermal_displacements_percent_of_harmonic": 17, "four_phonon_percent_of_heat_carrying_phonons_scattering": 5, "tunnelling_percent_of_conductivity": 5}, "structure": {"cell": {"a": 10.027}, "sites": [["Mo", "16e", 0.0976, 0.0976, 0.0976], ["S", "16e", 0.8689, 0.8689, 0.8689], ["Br", "16e", 0.3718, 0.3718, 0.3718]], "relaxed_in": "r²SCAN", "starting_structure": "a calculated one from the Materials Project"}, "ground_state": {"method": "r²SCAN", "program": "dft", "energy_above_hull_meV_per_atom": 0, "magnetic_order": "none"}, "notes_on_the_results": {"notes": ["The conductivity would be 6% higher without four-phonon scattering, and 1% lower in the relaxation-time approximation.", "Our own correction for the longest sound waves, which phono3py's mesh samples poorly, gives 9% of the conductivity.", "The grains' walls are taken to scatter every phonon. The conductivity in grains includes 0.12 W/(m K) of tunnelling, which was calculated again with the walls' scattering added to the modes' widths.", "Tunnelling isn't calculated again for the mean values without four-phonon scattering and with one isotope of each element, but is held at 0.13 W/(m K).", "By the fitted force constants, the lowest optical mode at Γ is 109 cm⁻¹, with 38% of its kinetic energy on Mo, 38% on Br and 24% on S; and the lowest mode of the waves that double the cell, at L, is 56 cm⁻¹, moving the atoms mostly across the wavevector, with 47% of its kinetic energy on Mo, 36% on Br and 17% on S. A mode can be low because its atoms are heavy, so these shares needn't show which atom is held most loosely.", "A separate calculation of its harmonic spectrum, by frozen waves, found no imaginary mode at its own wavevectors.", "The remaining notes are on the crystal's structure and ground state.", "At its size, the gap in r²SCAN is typically 20 to 40% too narrow, by our tests, and can be under half the real one."]}, "run_times": {"this_property": ["Drawing of randomly displaced supercells: 1 s on 4 vCPUs (AMD EPYC).", "r²SCAN single point, 58 runs: from 8 s (36 atoms, 12 k-points) to 19 s (36 atoms, 32 k-points) on 16 vCPUs (AMD EPYC), summing to 13 min.", "r²SCAN single point, 8 runs (36 atoms, 9 k-points): 20 to 23 s each on 4 vCPUs (AMD EPYC), summing to 2.8 min.", "r²SCAN DFPT permittivity and Born charges with their ground state (12 atoms, 5×5×5 k-mesh, further k-points of its own for the field's response): 16 s on 16 vCPUs (AMD EPYC).", "phono3py and FourPhonon, phonon Boltzmann transport with three-phonon scattering and randomly sampled four-phonon processes, after a fit of force constants to given forces (12 atoms, 729 three-phonon q-points): 67 s on 16 vCPUs (AMD EPYC).", "Together these used 3.9 vCPU-hours."]}}